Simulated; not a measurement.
{"formula": "Na2NiIO6", "space_group": "C2/m", "property": "relaxed structure and formation energy", "method": {"name": "r²SCAN", "program": "dft", "known_error": "On oxides and halides in our tests, it missed measured formation enthalpies by 0.07 eV per atom and volumes by 1% on average. Its competing phases and elements may have used any of our builds. Put on one zero, their energies agreed within 0.13 meV per atom in nine of ten, but about one magnetic run in fifty ended in another state."}, "notes": ["A learned potential took the relaxation's first steps, and DFT finished it. No distortion of lower symmetry was looked for, except any that an order of spins or orbitals brings, so the crystal may be unstable against one.", "The values with spin–orbit coupling rest on a further run, with no atom moved and the spins started along c. All the others leave it out.", "The hull is built from a list of measured and predicted phases of these elements, in the same method. Most of those were relaxed by a learned potential and then loosely by DFT, which in a few left the potential's cell as it was.", "In our tests the cohesive energies of 22 transition metals missed by 0.4 eV per atom on average, and a compound carries its elements' errors in proportion.", "The states at the Fermi level are averaged over about 0.1 eV.", "A label such as O1 counts that element's sites, in the structure's order.", "Without a U, r²SCAN can turn an insulating oxide or halide with moments into a metal.", "r²SCAN can give a metal moments that are too large, or that the real one lacks, and can choose the wrong order."], "values": {"formation_energy_eV_per_atom": -0.955, "energy_above_hull_meV_per_atom": 141, "cohesive_energy_eV_per_atom": 3.47, "band_gap_eV": 0.0, "states_at_fermi_level_per_eV_per_atom": 0.48, "unenhanced_sommerfeld_coefficient_mJ_per_K2_per_mol_of_atoms": 1.13, "density_g_per_cm3": 4.98, "volume_Å3_per_atom": 10.93, "magnetic_order": "ferromagnetic", "kind_of_order_is_decided_in_this_method": true, "net_moment_μB_per_formula_unit": 3.0, "formation_energy_with_spin_orbit_eV_per_atom": -0.946, "band_gap_with_spin_orbit_eV": 0.0, "states_at_fermi_level_with_spin_orbit_per_eV_per_atom": 0.48, "dimensions_of_bonding": 3, "is_polar": false, "nearest_neighbours_Å": {"I–O": 1.87, "Ni–O": 2.0, "Na–O": 2.27}, "neighbours": {"Na": "11 O (5 at 2.27 to 2.41 and 6 at 2.76 to 3.00 Å) [1 more O at 3.13 Å]", "Ni": "6 O (2 at 2.00 and 4 at 2.02 Å) [NiO₆ octahedron, angles 87 to 93°]", "I": "6 O (4 at 1.87 and 2 at 1.88 Å) [IO₆ octahedron]", "O1": "1 I at 1.88 Å, 1 Ni at 2.00 Å (I–O–Ni 150°) and 3 Na (1 at 2.27 and 2 at 2.76 Å)", "O2": "1 I at 1.87 Å, 1 Ni at 2.02 Å (I–O–Ni 158°) and 4 Na (2 at 2.38 to 2.41 and 2 at 2.96 to 3.00 Å)"}, "shortest_distances_of_other_pairs_Å": {"Na–I": 3.23, "Na–Ni": 3.23, "Na–Na": 3.72}, "lowest_mixture_of_other_formulas": [{"formula": "NaIO3", "space_group": "Pnma", "share_of_atoms": 0.417, "formation_energy_eV_per_atom": -0.956, "structure_is_from": "the Materials Project"}, {"formula": "NaNi3O6", "space_group": "C2/m", "share_of_atoms": 0.333, "formation_energy_eV_per_atom": -1.177, "structure_is_by_analogy": true}, {"formula": "Na5IO6", "space_group": "C2/m", "share_of_atoms": 0.2, "formation_energy_eV_per_atom": -1.462, "structure_is_from": "the Materials Project"}, {"formula": "O2", "space_group": "C2/m", "share_of_atoms": 0.05, "formation_energy_eV_per_atom": -0.028, "structure_is_from": "the Materials Project"}], "energy_above_that_mixture_meV_per_atom": 129}, "structure": {"cell": {"a": 9.25, "b": 5.403, "c": 5.397, "beta": 125.86}, "sites": [["Na", "4i", 0.2497, 0, 0.7623], ["Ni", "2a", 0, 0, 0], ["I", "2d", 0, 0.5, 0.5], ["O", "4i", 0.2586, 0, 0.3515], ["O", "8j", 0.0493, 0.2569, 0.7872]], "relaxed_in": "r²SCAN", "before_relaxation": {"source": "a calculated one from the Alexandria database", "space_group": "C2/m", "cell": {"a": 9.451, "b": 5.53, "c": 5.536, "beta": 125.81}, "sites": [["Na", "4i", 0.2504, 0, 0.763], ["Ni", "2a", 0, 0, 0], ["I", "2d", 0, 0.5, 0.5], ["O", "4i", 0.2623, 0, 0.3575], ["O", "8j", 0.0497, 0.2598, 0.7833]]}}, "notes_on_the_results": {"notes": ["Through its 11 O, Na shares faces with 4 Na, 3 Ni and 3 I, edges with 2 Na, 1 Ni and 1 I, and corners with 10 Na. Through its 6 O, Ni shares faces with 6 Na, edges with 2 Na, and corners with 6 I. Through its 6 O, I shares faces with 6 Na, edges with 2 Na, and corners with 6 Ni.", "The formation energy is relative to bcc Na, ferromagnetic fcc Ni, solid I₂ and O₂ molecules.", "The crystal lies 141 meV per atom above another structure of this formula, one from our own calculations in space group C2/c. That structure has a formation energy of −1.097 eV per atom and 11.7 Å³ per atom, and is listed with 20 atoms in its primitive cell. On its own mesh of k-points, that structure's gap is 0.6 eV in r²SCAN (a full calculation may find another magnetic order, and a gap that differs by about 1 eV)."]}, "run_times": {"relaxation_and_ground_state": ["The learned potential PET-OMat, first guess at the structure, which DFT may not use (10 atoms): 10 s on 4 vCPUs (AMD EPYC).", "r²SCAN single point, 4 runs (10 atoms): from 11 s (6×6×6 k-mesh, light settings) to 21 s (240 k-points, spin-polarised, light settings) on 4 vCPUs (Intel Xeon), summing to 64 s.", "r²SCAN single point, 13 runs (spin-polarised): from 6 s (20 atoms, 108 k-points, light settings) to 3.1 min (40 atoms, 240 k-points) on 16 vCPUs, summing to 7.2 min.", "r²SCAN relaxation, 5 runs: from 14 s (10 atoms, 7×7×7 k-mesh, 7 steps) to 75 s (40 atoms, 96 k-points, spin-polarised, 7 steps) on 16 vCPUs, summing to 2.8 min.", "r²SCAN single point with band energies, 2 runs (10 atoms, 960 k-points, spin-polarised): 25 s (bands at 5 k-points) and 47 s (bands at 476 k-points) on 16 vCPUs (Intel Xeon).", "r²SCAN single point with density of states (10 atoms, 196 k-points, 1,568-point k-mesh for the density of states, spin-polarised): 12 s on 16 vCPUs (Intel Xeon).", "r²SCAN+SOC single point with density of states (10 atoms, 196 k-points, 1,568-point k-mesh for the density of states): 60 s on 16 vCPUs (Intel Xeon).", "Together these used 3.4 vCPU-hours."]}}